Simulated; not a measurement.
{"formula": "Zr2MnFe", "space_group": "P4/mmm", "property": "optical response and colour of a metal", "method": {"name": "r²SCAN", "program": "dft", "known_error": "In our tests on 21 metals, its reflectance near 633 nm missed the measured one by 4 percentage points in the median, but by 19 to 28 in copper, TiN and AuAl₂, and in an earlier test by 38 in VN."}, "notes": ["The spectrum is that of independent particles, without local fields or spin–orbit coupling. The free electrons' damping isn't calculated, but taken as 0.1 eV. The transitions between bands are smeared by 0.1 eV, and their lifetimes, which would smooth peaks and dips, are left out.", "A reflectance is a flat surface's at normal incidence, and the colour is that of its mirror reflection in daylight. They and ε are means over polarisations. The film is free-standing and has that mean ε, and the sunlight is AM1.5G. The sphere is far smaller than the wavelength, and a value for a range is a mean over photon energy.", "These are the figures of the magnetic order that is given, and can change much with that order. The plasma energy and colour can be far off if the moments are false.", "The lowest plasmon is taken as the first energy at which ε₁ rises through zero with an ε₂ under 2, or under 5 if that zero is sharp. The strongest peak of energy loss can lie far higher. Over 8 eV ε₁ often grazes zero, so the plasmon can be many eV wide, and another zero could have counted. Its energy hasn't been tested against measurement.", "The remaining notes are on the crystal's structure and ground state.", "r²SCAN puts the magnetic metals Cr, Fe and Co too low in energy beside many of their compounds, so one that has been made can seem unstable, most of all where that element is among its competing phases.", "r²SCAN can give a metal moments that are too large, or that the real one lacks, and can choose the wrong order."], "values": {"unscreened_plasma_energy_of_free_electrons_eV": 5.69, "least_unscreened_plasma_energy_over_polarisations_eV": 5.55, "polarisation_of_plasmon_and_onset": "none, as they are those of the mean ε", "lowest_plasmon_eV": 16.61, "interband_onset_eV": null, "reflectance_percent": {"450 nm": 45, "550 nm": 43, "633 nm": 45, "650 nm": 46}, "permittivity_at_633_nm": {"ε1": 0.77, "ε2": 13}, "interband_ε2": {"0.5 eV": 51, "0.75 eV": 31, "1 eV": 14, "1.25 eV": 14, "1.5 eV": 14, "2 eV": 12, "3 eV": 15, "5 eV": 10}, "colour_CIELAB": {"L*": 72, "a*": 1, "b*": -2, "C*": 2}, "sunlight_absorbed_by_an_opaque_piece_percent": 42, "daylight_through_a_10_nm_film_percent": 32, "width_of_hyperbolic_range_eV": 0.0, "absorption_of_a_small_sphere_in_water_um2_per_um3": {"400 to 700 nm": 16, "700 to 1350 nm": 8.0}, "mean_interband_ε2_from_800_to_2500_nm": 22}, "structure": {"cell": {"a": 4.652, "c": 3.287}, "sites": [["Zr", "2e", 0, 0.5, 0.5], ["Mn", "1a", 0, 0, 0], ["Fe", "1c", 0.5, 0.5, 0]], "relaxed_in": "r²SCAN", "starting_structure": "a calculated one from the Alexandria database"}, "ground_state": {"method": "r²SCAN", "program": "dft", "energy_above_hull_meV_per_atom": 138, "magnetic_order": "ferrimagnetic"}, "notes_on_the_results": {"notes": ["The free electrons' plasma energy is 5.69 eV (5.6 across c and 6.0 along c). The mean ε₁ first rises through zero at 1.89 eV, but with an ε₂ of 13 that is too damped to count as a plasmon. The lowest zero that is sharp, or has little loss, is the plasmon at 16.61 eV.", "Up to 8 eV, the mean ε₂ of the transitions between bands has a local peak of 15 at 4.1 eV. It is already over 1 at 0.3 eV, the lowest energy that is looked at, so no onset is given. A clear window, in which it stays under 1 just above the plasmon, is looked for only where the plasmon lies under 5 eV.", "Between 0.5 and 5 eV, a small sphere of it in water absorbs with its most prominent peak at 3.52 eV, where its cross-section for each volume is 29 μm² per μm³ and ε is 1.1 + 11i for the polarisation that absorbs most. By 5 eV that cross-section has risen further, to 50. The sphere's plasmon needs ε₁ near −3.5 and a small ε₂.", "The remaining notes are on the crystal's structure and ground state.", "Another structure of this formula, one built by analogy with a form of Zr₂TcFe, in space group Fm-3m, lies 13 meV per atom below the crystal."]}, "run_times": {"this_property": ["r²SCAN single point with independent-particle optics (4 atoms, 2,744 k-points, 73 bands, k·p interpolation between the k-points, spin-polarised): 3.5 min on 4 vCPUs (Intel Xeon)."]}}